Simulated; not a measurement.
{"formula": "Na4CoO4", "space_group": "P-1", "property": "electronic permittivity and Born charges", "method": {"name": "HSE06 perturbation theory, with the ions held, on the structure from r²SCAN+U (U = 2.3 eV on Co), in its magnetic order", "program": "dft", "known_error": "In our tests of HSE06 on 15 magnetic insulators, beside four in which it gave no value or didn't finish, the electronic permittivity was typically 6% from the measured one, and no crystal's mean error was much over 10%, except in two compounds of Eu, whose values were 20 and 51% too high."}, "notes": ["The indices and the reflectance, at normal incidence, hold well below the gap and above the vibrations, and the polarisability is by Clausius and Mossotti's relation. A single permittivity is a mean over directions, and the single index and the reflectance follow from the mean electronic permittivity. The principal indices are listed lowest first, and the birefringence is their spread.", "Tensors have x along a and y in the plane of a and b, and a Born tensor is that of the atom at its site's listed position, with a row for each direction of the field. An element's sites are numbered in the structure's order.", "The structure's stability wasn't tested in HSE06.", "The remaining notes are on the crystal's structure and ground state.", "In our tests on oxides, the gap in r²SCAN with a U missed measured ones by 0.5 eV on average, and was about as often too wide as too narrow.", "r²SCAN+U can choose the wrong magnetic order, or give one to a crystal that really has none."], "values": {"electronic_permittivity": 3.04, "refractive_index": 1.74, "principal_refractive_indices": [1.731, 1.735, 1.764], "birefringence": 0.033, "reflectance_below_the_gap": 0.073, "electronic_polarisability_Å3_per_formula_unit": 11.7, "electronic_permittivity_tensor": [[3.06, -0.01, 0.05], [-0.01, 3.01, 0], [0.05, 0, 3.05]], "born_charges_e": [{"site": "Na1", "mean": 1.15, "tensor": [[0.89, -0.06, 0.12], [0.07, 1.43, 0.08], [-0.01, 0.06, 1.13]]}, {"site": "Na2", "mean": 1.08, "tensor": [[1.09, 0.09, -0.19], [0.06, 1.06, -0.08], [0.12, 0.1, 1.08]]}, {"site": "Na3", "mean": 1.12, "tensor": [[1.15, -0.15, 0.02], [-0.09, 1.22, 0.02], [-0.1, -0.14, 0.99]]}, {"site": "Na4", "mean": 0.96, "tensor": [[1.21, 0.09, 0.11], [-0.01, 0.58, -0.03], [0.01, -0.04, 1.1]]}, {"site": "Co", "mean": 2.24, "tensor": [[2.32, 0.04, 0.11], [-0.01, 2.08, -0.01], [0.09, 0, 2.32]]}, {"site": "O1", "mean": -1.65, "tensor": [[-1.25, 0.35, -0.39], [0.46, -2.13, 0.6], [-0.21, 0.6, -1.58]]}, {"site": "O2", "mean": -1.62, "tensor": [[-2.16, -0.73, 0.36], [-0.7, -1.5, 0.27], [0.38, 0.29, -1.19]]}, {"site": "O3", "mean": -1.65, "tensor": [[-1.65, -0.21, -0.65], [-0.23, -1.15, -0.32], [-0.79, -0.35, -2.13]]}, {"site": "O4", "mean": -1.63, "tensor": [[-1.59, 0.58, 0.5], [0.46, -1.58, -0.53], [0.51, -0.51, -1.71]]}]}, "structure": {"cell": {"a": 5.656, "b": 5.673, "c": 8.595, "alpha": 71.4, "beta": 80.84, "gamma": 68.28}, "sites": [["Na", "2i", 0.2318, 0.4789, 0.0698], ["Na", "2i", 0.2488, 0.2382, 0.4863], ["Na", "2i", 0.244, 0.6002, 0.6802], ["Na", "2i", 0.2582, 0.0516, 0.8971], ["Co", "2i", 0.2199, 0.843, 0.2543], ["O", "2i", 0.0223, 0.1664, 0.1386], ["O", "2i", 0.0265, 0.6337, 0.3041], ["O", "2i", 0.3539, 0.8458, 0.4279], ["O", "2i", 0.4757, 0.7061, 0.1174]], "relaxed_in": "r²SCAN+U (U = 2.3 eV on Co)", "starting_structure": "a calculated one from the Open Quantum Materials Database"}, "ground_state": {"method": "r²SCAN+U", "program": "dft", "energy_above_hull_meV_per_atom": 0, "magnetic_order": "antiferromagnetic"}, "run_times": {"this_property": ["HSE06 single point (36 atoms, 12 k-points, spin-polarised): 58 s on 16 vCPUs (AMD EPYC).", "HSE06 DFPT permittivity and Born charges with their ground state (36 atoms, 12 k-points, further k-points of its own for the field's response, spin-polarised): 9.7 min on 32 vCPUs (AMD EPYC).", "Together these used 5.4 vCPU-hours."]}}